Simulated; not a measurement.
{"formula": "Ti2Ta4W", "space_group": "P-1", "property": "electric field gradients and quadrupole couplings", "method": {"name": "r²SCAN", "program": "dft", "known_error": "In our tests on 74 crystals, 83 quadrupole couplings of various elements lay typically 10% from the measured ones, and within 25% four times in five, though small ones can be far off."}, "notes": ["The gradients are for atoms at rest. Vzz is the tensor's principal value of largest size. A coupling is the size of eQVzz/h, for the isotope's tabulated quadrupole moment Q (Stone, IAEA, INDC(NDS)-0833, 2021). A site's number counts its element's sites in the structure's order.", "Spin–orbit coupling is left out, which can move the gradients at and beside Ta and W. In our tests it moved some heavy elements' by next to nothing, and Bi's in Bi₂Se₃ by over half.", "We haven't compared a gradient at W with measurement, so the known error doesn't cover it."], "caution": "Some of these results are doubtful; see the notes after them.", "values": {"sites": {"Ti": {"Vzz_1e21_V_per_m2": -2.06, "asymmetry": 0.78, "Vzz_axis": "at 21° to its shortest bond (to W)", "isotope": "49Ti", "quadrupole_coupling_size_MHz": 12.3, "highest_NQR_line_MHz": 2.46}, "Ta1": {"Vzz_1e21_V_per_m2": -4.44, "asymmetry": 0.74, "isotope": "181Ta", "quadrupole_coupling_size_MHz": 341, "highest_NQR_line_MHz": 68.7}, "Ta2": {"Vzz_1e21_V_per_m2": 6.79, "asymmetry": 0.13, "isotope": "181Ta", "quadrupole_coupling_size_MHz": 520, "highest_NQR_line_MHz": 111}, "W": {"Vzz_1e21_V_per_m2": 9.27, "asymmetry": 0.19}}}, "structure": {"cell": {"a": 2.839, "b": 7.073, "c": 7.111, "alpha": 118.28, "beta": 97.7, "gamma": 96.83}, "sites": [["Ti", "2i", 0.4929, 0.7257, 0.5836], ["Ta", "2i", 0.1284, 0.5741, 0.8542], ["Ta", "2i", 0.2599, 0.1386, 0.7168], ["W", "1a", 0, 0, 0]], "relaxed_in": "r²SCAN", "starting_structure": "a calculated one from the Alexandria database"}, "ground_state": {"method": "r²SCAN", "program": "dft", "energy_above_hull_meV_per_atom": 56, "magnetic_order": "none"}, "notes_on_the_results": {"notes": ["At Ta1, Ta2 and W, a coarser mesh of k-points may change the gradient by up to a quarter, or by 0.04 × 10²¹ V/m² where it is small."]}, "run_times": {"this_property": ["r²SCAN single point with electric field gradients, 2 runs (7 atoms): 28 s (1,728 k-points) and 49 s (3,740 k-points) on 16 vCPUs (AMD EPYC)."]}}